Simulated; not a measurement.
{"formula": "LuCrO4", "space_group": "I4_122", "property": "Bader charges", "method": {"name": "r²SCAN+U (U = 1 eV on Cr), with Bader's analysis of the density", "program": "our DFT code", "known_error": "In our tests on over 100 crystals, our DFT code's and VASP's mean charges of an element differed by 0.01 e in the median, and by about 0.3 e at most, in perchlorates, where our DFT code's match a calculation with all the electrons."}, "notes": ["A Bader charge is not an oxidation state: in a salt it's usually smaller, and in an alloy it also counts how the atoms share the space.", "Our own script averages the atoms' charges, and gives any maximum of the density on a bond between two like atoms of a non-metal or metalloid to those atoms.", "The remaining notes are on the crystal's structure and ground state.", "r²SCAN+U can choose the wrong magnetic order, or give one to a crystal that really has none.", "With a U, an order of the d orbitals can distort a crystal far more than it really does."], "caution": "The crystal's structure or ground state is in some doubt; see the notes after the results.", "structure": {"cell": {"a": 7.002, "c": 6.172}, "sites": [["Lu", "4a", 0, 0, 0], ["Cr", "4b", 0, 0, 0.5], ["O", "16g", 0.0044, 0.6856, 0.9259]], "relaxed_in": "r²SCAN+U (U = 1 eV on Cr)", "starting_structure": "a measured one from the Crystallography Open Database"}, "values": {"mean_charges_e": {"Lu": 2.28, "Cr": 2.11, "O": -1.1}, "mean_basin_volumes_Å3": {"Lu": 11.4, "Cr": 7.5, "O": 14.2}}, "ground_state": {"method": "r²SCAN+U", "program": "our DFT code", "energy_above_hull_meV_per_atom": 0, "magnetic_order": "ferromagnetic"}, "notes_on_the_results": {"notes": ["The remaining notes are on the crystal's structure and ground state.", "The crystal's structure is within 0.1 Å of space group I4_1/amd.", "The crystal's relaxation began in space group I4_1/amd with 12 atoms in the primitive cell, and didn't keep that symmetry.", "Learned potentials relaxed some other structures of this formula and put them higher, and DFT didn't calculate them, so one may still be lower.", "In our tests on oxides of tetravalent or pentavalent Cr, so narrow a gap in r²SCAN with a U was typically a quarter of HSE06's. So it may be several times too narrow, though the only one that we could set against measurement was too wide."]}, "run_times": {"this_property": ["Our DFT code, r²SCAN+U single point with Bader charges (12 atoms, 256 k-points, spin-polarised): 80 s on 4 vCPUs (AMD EPYC)."]}}